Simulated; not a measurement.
{"material": "amorphous SiO₂/largely crystalline HfO₂ with an oxide layer of 75% Pm and 25% Sn", "family": "dipole layers between amorphous silica and largely crystalline hafnia", "design": {"dopant": "Sn", "codopant": "Pm", "share": 75}, "added_cations_1e14_per_cm2": {"Pm": 5.44, "Sn": 1.81}, "method": "Learned potentials made this structure. NEP89 quenched the two films, and PET-MAD relaxed them, and then, with every mass set to 25 u, melted the middle of the stack at 5000 K, held it at 3200 K for 4.5 ps, cooled it to 1400 K in 9 ps and then to 100 K, and relaxed it. r²SCAN in our DFT code at 500 eV (PAW, Γ point, dipole correction) then relaxed it for up to 12 steps, towards 0.12 eV/Å. Atoms tagged 0 stayed where the potentials put them, and those tagged 2 moved as one body. The undoped stacks' and crystalline oxides' values were calculated beforehand in our DFT code, with the same PAW files. A threshold shift is the vacuum step of a blank, which is the same stack with a layer of HfO₂, less this stack's. The learned potential is poor for open 4f shells, so it melted La in place of Pm, and only the DFT relaxation tells the two apart. There Pm is trivalent, with its 4f electrons held in the core, so their levels are left out of the gap.", "check_against_measurements": "This method missed its check: for six elements, differences between mean shifts were 0.32 V off, where 0.25 was allowed and predicting no change gives 0.44. That supports a large change's direction, and not its size. The other quantities are unchecked. No measured shift was compared for Pm. No measured shift was compared for Sn.", "limits": "There is no silicon channel, gate metal or fixed charge, and the layer was put at the interface by hand. The potentials have no explicit long-range electrostatics. PET-MAD's energies favour large dipoles more than r²SCAN's do, so it probably exaggerates differences between layers. The slab's free faces can set its gap. The melt's height is fixed by an assumed volume for each oxide, which the added thickness mostly repeats.", "note": "This is one small glass. Its step scatters from glass to glass by 0.6 to 1.2 V, depending on the layer, so only the mean of many is a prediction. A state's shares are as our DFT code divides it among the atoms, and another division would give other shares.", "caution": "Some of these results are doubtful; see the notes after them.", "zero_of_the_shifts": "The blank only adds HfO₂ to HfO₂, which should shift nothing, yet its vacuum step lies 0.26 ± 0.05 V from that of the stack with no layer, for an unknown cause. So the zero of these shifts is unsure by about that much, and those from the blank were mostly more negative than the measured ones.", "threshold_shift_of_all_cells_V": {"mean": -0.425, "standard_error": 0.08, "cells": 123, "mean_from_the_stack_with_no_layer": -0.168}, "r2SCAN": {"vacuum_step_hafnia_less_silica_eV": -0.8, "slab_gap_eV": 2.383, "highest_filled_state_shares": {"Si": 0.0, "O": 0.96, "Hf": 0.02, "Pm": 0.01, "Sn": 0.0}, "lowest_empty_state_shares": {"Si": 0.06, "O": 0.56, "Hf": 0.02, "Pm": 0.03, "Sn": 0.33}, "threshold_shift_V": -0.573, "largest_force_left_eV_per_angstrom": 2.473, "dopants": {"Pm": {"effective_coordination_number": 5.54, "oxygen_bond_angstrom": 2.381, "share_of_its_oxygens_on_Si": 0.61, "share_of_its_oxygens_on_Hf": 0.43}, "Sn": {"effective_coordination_number": 4.53, "oxygen_bond_angstrom": 1.996, "share_of_its_oxygens_on_Si": 0.8, "share_of_its_oxygens_on_Hf": 0.1}}, "Si_O_Si_bridges": 38, "oxygens_on_one_Si": 20, "O_O_bonds": 0}, "structure_from_the_learned_potentials": {"cell_angstrom": [10.5, 10.5, 29.0], "elements": "Si Si Si O Si O Si O O O O Si Si Si Si O O Si O Si Si O O Si O Si O O Si O O Si O Si O Si Si O Si Si Si O O O O O O O O Si O O O O Si O O O O O O O O O O O O O O O O O O Hf Hf O O O O O O O O O Hf O O O O O O O O Hf O O O Hf O Hf O O Hf O Hf Hf Hf O O O Hf O O Hf Hf O O Hf O O Hf Hf O O O Hf Hf O O Hf Hf O Hf O O O O Hf Hf O O Hf O O O O O O Pm O O Pm O Sn Sn Pm O Pm Pm O O Pm O O O", "tags": "101111000111011101011101101001101000010001110000010101001001000001010111211112112111222122212111221211221122222222112222112121111211212112121221111111111111111111111", "positions_angstrom": [[2.815, 6.077, 11.251], [4.583, 10.281, 6.02], [7.142, 7.089, 10.844], [2.4, 9.813, 11.625], [8.838, 10.13, 16.513], [8.342, 3.762, 9.973], [7.96, 3.932, 8.406], [3.571, 0.845, 5.262], [2.392, 4.998, 7.524], [5.628, 3.603, 10.941], [6.073, 6.867, 9.6], [7.462, 5.056, 14.953], [2.43, 1.911, 5.779], [2.865, 0.822, 11.236], [5.41, 2.152, 10.333], [2.713, 0.853, 9.628], [4.439, 0.126, 7.623], [1.275, 3.362, 12.073], [9.932, 1.533, 7.278], [9.163, 2.541, 10.714], [1.122, 8.725, 11.639], [6.959, 8.55, 11.553], [4.771, 2.489, 8.801], [4.922, 10.488, 15.418], [6.569, 6.371, 15.241], [3.667, 1.329, 8.424], [3.087, 6.333, 9.656], [2.744, 3.464, 5.351], [8.448, 7.494, 6.577], [6.8, 6.077, 12.077], [4.418, 1.274, 11.391], [3.612, 7.319, 6.307], [4.231, 6.15, 12.016], [7.721, 10.218, 5.838], [0.664, 5.128, 5.658], [2.115, 6.365, 8.356], [6.062, 6.389, 8.046], [8.665, 2.06, 12.159], [2.249, 4.91, 5.899], [8.604, 1.15, 8.132], [9.87, 1.815, 5.674], [2.167, 4.607, 11.52], [0.198, 8.636, 10.252], [8.673, 6.927, 10.218], [9.361, 3.34, 5.337], [0.924, 1.578, 5.21], [7.606, 2.42, 7.947], [9.434, 7.773, 7.855], [8.337, 8.736, 5.536], [9.961, 7.454, 9.367], [4.711, 6.505, 7.185], [6.647, 1.16, 10.316], [7.852, 10.403, 7.451], [0.287, 9.148, 12.932], [9.651, 4.77, 6.081], [9.295, 4.494, 7.653], [0.629, 6.374, 9.023], [6.132, 10.405, 5.493], [3.072, 6.178, 5.251], [9.02, 5.208, 14.492], [4.128, 8.732, 5.721], [7.008, 7.414, 7.271], [8.808, 6.131, 5.746], [6.715, 4.896, 8.035], [2.352, 7.602, 7.317], [10.062, 9.061, 16.478], [8.712, 0.802, 5.095], [1.811, 7.249, 11.764], [2.51, 1.845, 7.406], [9.182, 1.22, 9.67], [4.901, 8.923, 16.117], [0.141, 3.176, 10.934], [8.712, 1.637, 23.832], [3.361, 6.819, 19.734], [8.574, 0.058, 19.731], [1.976, 8.366, 19.813], [4.296, 10.312, 18.342], [8.681, 3.388, 21.877], [3.545, 7.41, 14.337], [9.917, 3.374, 18.154], [1.027, 8.623, 23.905], [4.511, 8.575, 20.298], [3.961, 5.251, 16.353], [7.45, 9.404, 16.819], [4.836, 5.125, 22.361], [8.715, 8.629, 23.841], [8.679, 10.376, 21.885], [2.129, 5.081, 19.875], [5.956, 3.378, 22.065], [3.466, 1.629, 23.844], [8.684, 6.887, 21.876], [4.652, 1.652, 20.286], [0.711, 6.881, 22.076], [3.344, 3.373, 19.725], [2.095, 6.644, 17.909], [7.4, 2.063, 19.241], [3.467, 8.62, 23.832], [7.425, 6.878, 23.458], [1.357, 10.274, 18.435], [10.092, 5.133, 22.363], [2.047, 3.31, 18.079], [10.017, 6.708, 18.206], [7.42, 3.383, 23.458], [3.432, 6.858, 21.884], [8.665, 6.757, 19.689], [2.995, 10.194, 19.815], [10.092, 8.628, 22.374], [3.426, 10.382, 21.887], [3.427, 3.369, 21.878], [3.465, 5.116, 23.838], [10.092, 1.63, 22.37], [1.025, 1.631, 23.9], [1.022, 5.131, 23.896], [7.423, 10.38, 23.466], [5.899, 8.83, 18.016], [4.627, 5.137, 20.186], [0.704, 3.38, 22.079], [2.176, 10.376, 23.475], [6.276, 8.626, 23.889], [0.705, 10.378, 22.092], [8.698, 3.452, 19.767], [3.479, 7.203, 16.251], [6.271, 5.129, 23.887], [6.781, 4.003, 13.918], [8.712, 5.137, 23.828], [0.82, 5.021, 18.26], [5.632, 1.412, 18.486], [3.425, 0.545, 15.116], [6.706, 10.167, 19.317], [2.175, 6.872, 23.468], [0.831, 8.343, 17.984], [2.15, 1.628, 19.899], [4.835, 1.63, 22.367], [9.487, 8.734, 20.027], [6.273, 1.636, 23.89], [9.881, 1.614, 20.23], [7.122, 7.378, 18.656], [4.843, 8.624, 22.365], [0.753, 1.684, 18.318], [5.951, 10.379, 22.081], [9.984, 5.107, 20.24], [2.176, 3.376, 23.466], [5.957, 6.875, 22.067], [1.988, 8.562, 16.364], [5.775, 10.206, 14.038], [0.924, 1.685, 16.274], [9.274, 0.536, 17.878], [7.611, 4.196, 16.363], [5.559, 7.79, 13.598], [0.806, 4.723, 16.187], [3.976, 3.737, 13.721], [5.946, 5.201, 17.746], [2.0, 1.879, 12.113], [0.508, 5.792, 14.396], [5.386, 4.554, 12.606], [7.321, 0.275, 12.285], [7.53, 5.005, 19.522], [3.08, 3.214, 15.616], [9.547, 2.918, 15.469], [5.654, 1.026, 16.465], [0.788, 3.66, 13.607], [1.201, 10.122, 14.866], [4.695, 3.162, 18.158], [4.582, 7.22, 18.065], [8.986, 0.576, 15.204]]}, "structure_after_r2SCAN": {"cell_angstrom": [10.5, 10.5, 29.0], "elements": "Si Si Si O Si O Si O O O O Si Si Si Si O O Si O Si Si O O Si O Si O O Si O O Si O Si O Si Si O Si Si Si O O O O O O O O Si O O O O Si O O O O O O O O O O O O O O O O O O Hf Hf O O O O O O O O O Hf O O O O O O O O Hf O O O Hf O Hf O O Hf O Hf Hf Hf O O O Hf O O Hf Hf O O Hf O O Hf Hf O O O Hf Hf O O Hf Hf O Hf O O O O Hf Hf O O Hf O O O O O O Pm O O Pm O Sn Sn Pm O Pm Pm O O Pm O O O", "tags": "101111000111011101011101101001101000010001110000010101001001000001010111211112112111222122212111221211221122222222112222112121111211212112121221111111111111111111111", "positions_angstrom": [[3.013, 5.994, 11.074], [4.583, 10.281, 6.02], [7.239, 7.262, 10.717], [2.086, 9.907, 11.735], [8.84, 10.499, 15.767], [8.327, 3.812, 9.978], [7.96, 3.932, 8.406], [3.571, 0.845, 5.262], [2.392, 4.998, 7.524], [5.544, 3.875, 10.682], [6.111, 6.954, 9.569], [7.777, 5.588, 14.429], [2.43, 1.911, 5.779], [2.711, 0.905, 11.175], [5.314, 2.315, 10.388], [2.654, 0.747, 9.576], [4.439, 0.126, 7.623], [1.317, 3.535, 11.615], [9.932, 1.533, 7.278], [9.281, 2.648, 10.588], [1.162, 8.498, 11.621], [7.129, 8.756, 11.342], [4.771, 2.489, 8.801], [4.999, 10.82, 14.713], [6.685, 6.737, 14.647], [3.667, 1.329, 8.424], [3.165, 6.531, 9.573], [2.744, 3.464, 5.351], [8.448, 7.494, 6.577], [6.872, 6.347, 11.993], [4.186, 1.509, 11.335], [3.612, 7.319, 6.307], [4.334, 6.265, 11.887], [7.721, 10.218, 5.838], [0.664, 5.128, 5.658], [2.115, 6.365, 8.356], [6.062, 6.389, 8.046], [9.057, 2.3, 12.136], [2.249, 4.91, 5.899], [8.604, 1.15, 8.132], [9.87, 1.815, 5.674], [2.474, 4.489, 11.076], [0.269, 8.578, 10.255], [8.753, 6.904, 10.194], [9.361, 3.34, 5.337], [0.924, 1.578, 5.21], [7.606, 2.42, 7.947], [9.434, 7.773, 7.855], [8.337, 8.736, 5.536], [10.0, 7.418, 9.319], [4.711, 6.505, 7.185], [6.61, 1.421, 10.594], [7.852, 10.403, 7.451], [0.342, 8.347, 13.047], [9.651, 4.77, 6.081], [9.295, 4.494, 7.653], [0.649, 6.324, 9.031], [6.132, 10.405, 5.493], [3.072, 6.178, 5.251], [9.216, 5.965, 13.734], [4.128, 8.732, 5.721], [7.008, 7.414, 7.271], [8.808, 6.131, 5.746], [6.715, 4.896, 8.035], [2.352, 7.602, 7.317], [10.122, 9.515, 15.744], [8.712, 0.802, 5.095], [1.708, 6.892, 11.703], [2.51, 1.845, 7.406], [9.134, 1.222, 9.705], [4.906, 9.238, 15.375], [0.252, 3.293, 10.44], [8.85, 2.098, 22.971], [3.437, 7.289, 18.952], [8.656, 0.538, 18.895], [2.068, 8.89, 19.084], [4.35, 10.79, 17.51], [8.82, 3.849, 21.017], [3.3, 7.756, 13.712], [10.032, 3.868, 17.294], [1.165, 9.084, 23.045], [4.66, 9.032, 19.405], [4.072, 5.618, 15.66], [7.467, 9.75, 16.047], [4.974, 5.587, 21.501], [8.853, 9.091, 22.981], [8.817, 10.838, 21.025], [2.213, 5.512, 19.125], [6.094, 3.84, 21.205], [3.604, 2.091, 22.983], [8.823, 7.349, 21.016], [4.736, 2.113, 19.435], [0.85, 7.343, 21.216], [3.446, 3.836, 18.89], [2.124, 7.131, 17.279], [7.498, 2.485, 18.482], [3.606, 9.082, 22.971], [7.564, 7.34, 22.598], [1.381, 10.788, 17.626], [10.23, 5.595, 21.502], [2.105, 3.827, 17.241], [10.046, 7.144, 17.363], [7.558, 3.844, 22.597], [3.571, 7.32, 21.023], [8.72, 7.188, 18.852], [3.052, 10.71, 18.983], [10.23, 9.09, 21.514], [3.564, 10.844, 21.026], [3.565, 3.831, 21.018], [3.604, 5.578, 22.977], [10.23, 2.092, 21.51], [1.163, 2.093, 23.04], [1.16, 5.592, 23.035], [7.561, 10.842, 22.605], [5.908, 9.214, 17.303], [4.731, 5.588, 19.289], [0.842, 3.842, 21.219], [2.315, 10.838, 22.615], [6.414, 9.088, 23.029], [0.843, 10.84, 21.231], [8.794, 3.911, 18.902], [3.408, 7.536, 15.631], [6.409, 5.591, 23.027], [7.269, 4.301, 13.538], [8.85, 5.599, 22.968], [0.877, 5.511, 17.555], [5.755, 1.829, 17.69], [3.508, 0.882, 14.431], [6.798, 10.597, 18.509], [2.313, 7.334, 22.608], [0.82, 8.826, 17.342], [2.225, 2.136, 19.033], [4.973, 2.092, 21.507], [9.619, 9.204, 19.063], [6.411, 2.097, 23.03], [9.996, 2.085, 19.353], [7.153, 7.757, 17.858], [4.982, 9.086, 21.505], [0.786, 2.193, 17.478], [6.089, 10.841, 21.221], [10.1, 5.566, 19.369], [2.314, 3.838, 22.606], [6.096, 7.336, 21.206], [2.054, 9.032, 15.779], [5.86, 10.434, 13.374], [0.937, 2.168, 15.364], [9.274, 1.039, 17.013], [8.001, 4.827, 15.84], [5.502, 8.069, 13.156], [1.162, 5.598, 15.3], [4.323, 3.775, 13.317], [6.033, 5.662, 17.006], [1.743, 1.969, 11.978], [0.554, 6.419, 13.601], [5.679, 4.75, 12.394], [7.63, 0.356, 12.166], [7.598, 5.442, 18.78], [3.315, 3.537, 15.133], [9.526, 3.188, 14.373], [5.767, 1.392, 15.68], [0.728, 4.331, 12.923], [1.363, 10.535, 14.359], [4.807, 3.572, 17.297], [4.655, 7.579, 17.306], [8.887, 0.875, 14.376]]}, "notes_on_the_results": {"known_limit": "Where our DFT code holds a lanthanide's 4f shell in the core, it uses pslibrary's PAW files with an added f projector. That projector was set by agreement with VASP, so a repeat in VASP isn't wholly independent. "}, "run_times": ["melt and quench of 2 cells with the learned potential PET-MAD, 64 runs (165 atoms): 2,199 to 6,314 s each on 4 vCPUs (AMD EPYC, Intel Xeon).", "r²SCAN relaxation in our DFT code, 126 runs (165 atoms): 157 to 1,215 s each on 16 vCPUs (AMD EPYC, Intel Xeon).", "HSE06 single point in our DFT code, 4 runs (165 atoms): 413 to 1,012 s each on 16 vCPUs (AMD EPYC, Intel Xeon)."]}